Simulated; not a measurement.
{"formula": "Ga4As3P", "space_group": "P-43m", "property": "point defect", "of": {"defect": "Si on Ga's site"}, "method": {"name": "r²SCAN supercell at one k-point, searched from several starting structures in PBEsol, corrected for its size, and set against HSE06's band edges", "program": "VASP 6.6.1, with our DFT code for the band edges and the permittivity, and pydefect 0.10.1 for the correction", "known_error": "Twenty donors' levels were 0.15 eV from measured ones on average, but the seven deeper than 0.1 eV were 0.4 off and the worst 1.4; formation energies were 0.5 eV off for Schottky and Frenkel pairs, nearly all in halides, and a like calculation of neutral oxygen vacancies was 0.8 eV off."}, "notes": ["Charges from +1 to −1 were calculated, in a supercell of 48 atoms whose images lie 9.7 Å apart. There, at one mean-value k-point, away from Γ, VASP relaxed ten defect structures with PBEsol, and then, with r²SCAN, the best at each charge that the defect held. A relaxation stops, often at its first step in the second functional, once it is predicted to gain under 4 meV more in the first or 8 meV in the second, and that gain is counted. One that runs out of steps may have up to 50 meV left. The size correction (after Kumagai and Oba) uses a static permittivity of 12.9.", "A DX centre isn't ruled out, since the search has missed that deep state of charge −1 in other such donors. Only the nearest neighbours are listed, so longer bonds may be left out.", "The remaining notes are on the crystal's structure and ground state.", "The gap in r²SCAN is typically 20 to 30% too narrow, by our tests."], "structure": {"cell": {"a": 5.611}, "sites": [["Ga", "4e", 0.2457, 0.2457, 0.2457], ["As", "3c", 0, 0.5, 0.5], ["P", "1a", 0, 0, 0]], "relaxed_in": "r²SCAN", "starting_structure": "an ordered model of a disordered alloy, made by putting other elements into a structure from the Materials Project or the Crystallography Open Database and relaxing it with the learned potential PET-OMat"}, "values": {"host_band_gap_eV": 1.67, "stable_charges": [1, 0], "transition_levels": [{"charges": "+1/0", "above_valence_band_eV": 1.66, "below_conduction_band_eV": 0.01, "kind": "shallow donor"}], "formation_energy_with_fermi_level_at_valence_band_top_eV": {"+1": -0.42, "0": 1.24, "-1": 3.42}, "formation_energy_with_fermi_level_in_mid_gap_eV": 0.41, "growth_for_these_energies": {"favours_the_defect": "most", "chemical_potentials_from_elements_at_0_K_eV": {"Si": 0.0, "Ga": -0.66}, "in_equilibrium_with": ["the phases into which the crystal would decompose, in its place", "solid GaP from the Materials Project", "solid SiAs (structure by analogy)"]}}, "ground_state": {"method": "r²SCAN", "program": "our DFT code", "energy_above_hull_meV_per_atom": 5, "magnetic_order": "none"}, "notes_on_the_results": {"notes": ["Aligned by the mean electrostatic potential, HSE06's valence-band top lies 0.18 eV below r²SCAN's, and its conduction-band bottom 0.23 eV above r²SCAN's, whose gap is 1.26 eV with the supercell's settings. Unless it is said below, a deep level stays put while those edges move, so its depth changes by that edge's shift.", "The level (+1/0) is shallow: no deeper state of its electron was found by a search that began in PBEsol, and a hydrogen-like model with a calculated band mass of 0.09 free-electron masses binds it by under 0.01 eV. No negative state was found to be stable in the gap (though the crossing (+1/−1) lies only 0.25 eV inside the conduction band).", "At a charge of +1, it has 1 P at 2.30 Å and 3 As at 2.39 Å, where Ga had 1 P at 2.39 Å and 3 As at 2.44 Å.", "At a charge of −1 it or the atoms near it can rearrange, but the best such structure that was found misses being stable by 0.51 eV where it comes nearest: it has 1 P at 2.31 Å and 2 As at 2.40 Å, where Ga had 1 P at 2.39 Å and 3 As at 2.44 Å, and lies 1.3 Å off the site.", "These energies put the crystal 5 meV per atom above its competing phases of other formulas, which is within the functional's error, so it is taken as level with them, which narrows the chemical potentials' range or fixes them.", "With the Fermi level less than 0.42 eV above the valence-band top its energy is below zero, so it would form until it had pushed the Fermi level back."]}, "run_times": {"this_property": ["Our DFT code, r²SCAN single point (8 atoms, 54 k-points): 6 s on 4 vCPUs (AMD EPYC).", "Our DFT code, HSE06 single point with band energies (8 atoms, 5×5×5 k-mesh, bands at 2 k-points): 35 s on 16 vCPUs (AMD EPYC).", "Our DFT code, r²SCAN single point with band energies (8 atoms, 5×5×5 k-mesh, bands at 4 k-points): 7 s on 4 vCPUs (AMD EPYC).", "Our DFT code, r²SCAN DFPT Γ-point phonons, permittivity and Born charges with their ground state (8 atoms, 128 k-points, 432-point k-mesh for the density and further k-points of its own for the field's response): 66 s on 16 vCPUs (AMD EPYC).", "pydefect, finite-size charge corrections, 9 runs: 2 to 3 s each on 4 vCPUs, summing to 20 s.", "Its runs, timed or not, include those on the perfect crystal, and any on an element, but not those behind its hull of competing phases."]}}